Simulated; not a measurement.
{"formula": "Pt3CrO8", "space_group": "P6_3mc", "property": "dielectric response", "method": {"name": "PBEsol+U (U = 2.8 eV on Cr) perturbation theory, at 0 K, in its magnetic order", "program": "dft", "known_error": "In our tests of PBEsol on magnetic insulators, nearly all with a U, the electronic permittivity was typically 17% above the measured one (17 crystals, whose mean errors ran from 5 to 40%), and the static one typically 15% off, mostly too high, and at worst by about 43% (19, many measured at room temperature)."}, "notes": ["HSE06, or a U, can also open a gap in a crystal that is really a metal, and an insulator's response then doesn't apply to it.", "The remaining notes are on the crystal's structure and ground state.", "Without a U, r²SCAN can turn an insulating oxide or halide with moments into a metal.", "r²SCAN can give a metal moments that are too large, or that the real one lacks, and can choose the wrong order."], "caution": "Some of these results are doubtful; see the notes after them.", "structure": {"cell": {"a": 6.091, "c": 8.601}, "sites": [["Pt", "6c", 0.1678, 0.8322, 0], ["Cr", "2b", "1/3", "2/3", 0.2881], ["O", "2a", 0, 0, 0.1124], ["O", "2b", "1/3", "2/3", 0.8863], ["O", "6c", 0.1683, 0.8317, 0.3861], ["O", "6c", 0.4754, 0.5246, 0.1339]], "relaxed_in": "r²SCAN", "starting_structure": "a calculated one from the Alexandria database"}, "values": {"static_permittivity": null, "electronic_permittivity": null, "ionic_permittivity": null, "refractive_index": null, "principal_refractive_indices": null, "birefringence": null, "reflectance_below_the_gap": null, "electronic_polarisability_Å3_per_formula_unit": null, "static_permittivity_tensor": null, "electronic_permittivity_tensor": null, "born_charges_e": null, "infrared_active_frequencies_cm-1": null, "permittivity_that_each_adds": null, "other_optical_frequencies_cm-1": null, "highest_polar_longitudinal_frequency_cm-1": null}, "ground_state": {"method": "r²SCAN", "program": "dft", "energy_above_hull_meV_per_atom": 106, "magnetic_order": "ferromagnetic", "kind_of_order_is_decided_in_this_method": false}, "notes_on_the_results": {"notes": ["In r²SCAN the gap is under 0.3 eV, so the crystal was relaxed again in PBEsol+U, with a U of 2.8 eV on Cr. These results are for that crystal, and the structure that is given is the one from which it began. The new cell is 0.4% larger, and its gap on the k-mesh is 0.14 eV.", "The numbers that follow are only as calculated, and are too unsure to count as results. In PBEsol+U the least direct gap is only 0.14 eV, under our limit of 0.3 eV, below which the response to a field may not be converged.", "The k-mesh may be coarse for the vibrations. It wasn't refined further, since a small error in their forces would change the static permittivity by under 4%.", "Electronic permittivity ε∞, with the ions held: 29.06 in the plane of a and b and 10.85 along c, with a mean of 22.99. Well below the gap and above the vibrations, the mean gives a refractive index of 4.795, and the birefringence is 2.096, with the lower index for a field along c. The least direct gap is only 0.14 eV in PBEsol+U, whose gaps are usually too narrow, so the electronic permittivity and the figures that grow with it may be too large. In our tests r²SCAN's ε∞ was 7% above measurement in GaAs, but 29% in Cu₂O, whose band edge has d states.", "Born charges in e, as means over directions: Pt +2.41 (principal values +1.50, +2.09 and +3.64), Cr +2.89 (principal values +2.27, +2.27 and +4.15), O1 −1.59 (principal values −2.22, −2.22 and −0.31), O2 −1.15 (principal values −1.45, −1.45 and −0.55), O3 −0.69 (principal values −2.39, −0.29 and +0.59), O4 −1.77 (principal values −2.77, −2.32 and −0.22). For a shift and a field along c they are +1.54, +4.15, −0.31, −0.55, −0.82 and −1.81.", "Static permittivity, with the ions free and the cell held: 33.1 in the plane of a and b and 13.1 along c, with a mean of 26.4. Of the 3.45 that the ions add to the mean permittivity, 0.95 comes from the vibration at 258 cm⁻¹ (kinetic energy 97% O), 0.63 from that at 584 cm⁻¹ (95% O) and 0.44 from that at 521 cm⁻¹ (98% O). The polar vibrations' mean frequency, weighted by what each adds and taken over inverse squares, is 358 cm⁻¹. That leaves out those under 229 cm⁻¹, which together add only 0.09.", "Optical vibrations at Γ, without the longitudinal shift, run from 73 to 631 cm⁻¹, and number 69. The lowest optical vibration's kinetic energy is 84% Pt and 15% O, and the highest one's 91% O. With the field that a long polar wave brings, the polar vibrations reach 619 cm⁻¹ at most, so the highest frequency is still the 631 of one that isn't polar.", "The crystal has no gap in r²SCAN, and a separate run found one of 0.84 eV in HSE06. That gap is without spin–orbit coupling, which could narrow or close it.", "The remaining notes are on the crystal's structure and ground state.", "The magnetic order is undecided, since the lowest states are too close to rank with confidence.", "The Cr ions lie on a symmetry axis and, by a rough count from the net moment, may have their d level partly filled, and no run started from a Jahn–Teller distortion that alternates from ion to ion. So r²SCAN could have missed a gap that needs such a distortion, or an order of the orbitals or charges."]}, "run_times": {"this_property": ["r²SCAN+U single point, 8 runs (24 atoms, spin-polarised): from 18 s (3×3×3 k-mesh, light settings) to 54 s (48 k-points) on 4 vCPUs, summing to 4.5 min.", "r²SCAN+U single point, 2 runs (24 atoms, spin-polarised): 18 s (180 k-points) and 22 s (6×6×6 k-mesh) on 16 vCPUs.", "r²SCAN+U search for the lowest filling of the orbitals, 2 runs (24 atoms, 18 k-points, spin-polarised, light settings): 28 s to 1.8 min each on 4 vCPUs (Intel Xeon).", "r²SCAN+U relaxation (24 atoms, 180 k-points, spin-polarised, 6 steps): 39 s on 16 vCPUs (AMD EPYC).", "PBEsol+U single point, 14 runs (24 atoms, spin-polarised): from 12 s (3×3×3 k-mesh, light settings) to 48 s (6×6×6 k-mesh) on 4 vCPUs (Intel Xeon), summing to 6.5 min.", "PBEsol+U search for the lowest filling of the orbitals, 2 runs (24 atoms, 18 k-points, spin-polarised, light settings): 20 to 63 s each on 4 vCPUs (Intel Xeon).", "PBEsol+U relaxation (24 atoms, 180 k-points, spin-polarised, 6 steps): 53 s on 16 vCPUs (Intel Xeon).", "PBEsol+U single point with band energies, 2 runs (24 atoms, 180 k-points, spin-polarised): 21 s (bands at 39 k-points) and 23 s (bands at 70 k-points) on 16 vCPUs (AMD EPYC).", "PBEsol+U DFPT Γ-point phonons, permittivity and Born charges with their ground state (24 atoms, 180 k-points, 320-point k-mesh for the density and further k-points of its own for the field's response, spin-polarised): 4.7 min on 32 vCPUs (AMD EPYC).", "Together these used 4.3 vCPU-hours."]}}